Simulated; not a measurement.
{"material": "amorphous Al₅₃Y₄₇ oxide", "family": "amorphous high-κ oxides", "design": {"base": "Al", "second": "Y", "second_percent": 47, "third": null, "third_percent": 0, "fourth": null, "fourth_percent": 0, "nitrogen": 0}, "nominal_atomic_percent": {"Al": 21.2, "O": 60.0, "Y": 18.8}, "method": "The learned potential PET-MAD-S 1.6 cooled 6 melts of about 100 atoms (starting temperature 3400 to 4000 K) at 75 to 87 K/ps, with its pressure corrected to DFT's, to 45% of their starting temperature, and then to 300 K in a few ps. r²SCAN+rVV10 then relaxed each glass's atoms and volume at 0 K. Springs kept the hot anions from pairing. So fast a quench leaves more disorder than a real glass has, and the composition may really crystallise or unmix. VASP then calculated the cells in r²SCAN+rVV10 at one k-point, without spin. A cell counts as relaxed if no force is over 0.15 eV/Å. A learned potential proposes how the ions follow a strain or a field, and directions in which it slides are pinned. That can leave one cell's modulus a fifth too high. The moduli are Voigt's averages, an upper bound. Neighbours are counted within 1.32 times the cation's usual distance to its three nearest anions, and their means are over the cations. The mean bond length averages each kind of bond's median. The formation energy is from the elements' crystals and molecules, whose runs had their own cutoff and k-meshes, with no correction. The electrons' responses are plain r²SCAN's. The spectrum is of independent electrons on a finer mesh, with the empty bands raised by HSE06's shift. Tauc's line is fitted where α is 30,000 to 200,000 per cm, and no gap is given where it ends well below the cells' lowest transitions. The index is at 633 nm, from ε∞ in a finite field, with that spectrum's dispersion.", "check_against_measurements": {"summary": "Against measurements on dense films and bulk glasses of oxides and oxynitrides, this method's mean error, and its root-mean-square error in a change, were: density 1% low and 5% (45 cases); Young's modulus 18% low and 21% (29 cases); index 1% high and 3% (34 cases); dielectric constant κ 3% low and 37% (76 cases); Tauc gap 13% low and 23% (31 cases, and 1 with no value). Over amorphous materials of all sorts, they were 1% high and 2% for 50 bond lengths, and 1% high and 13% for 53 coordination numbers. No formation energy or thermal conductivity was compared.", "properties": {"density": {"bar": "met", "least_change_taken_as_resolved": "12%"}, "Young's modulus": {"bar": "missed, with an error in a change of 21% (23% among films), against a bar of 11% and 64% for predicting no change", "least_change_taken_as_resolved": "26%"}, "refractive index": {"bar": "missed, with an error in a change of 4.1% among films, against a bar of 3.5% and 19% for predicting no change", "least_change_taken_as_resolved": "7%"}, "dielectric constant κ": {"bar": "missed, with an error in a change of 37% (45% among films), against a bar of 15% and 90% for predicting no change", "least_change_taken_as_resolved": "57%"}, "Tauc gap": {"bar": "missed, with an error in a change of 23%, against a bar of 9% and 39% for predicting no change", "least_change_taken_as_resolved": "26%"}, "mean bond length": {"bar": "missed, with an error in a change of 2.7% among films, against a bar of 2% and 22% for predicting no change", "least_change_taken_as_resolved": "4%"}, "mean coordination number": {"bar": "missed, with an error in a change of 13% (15% among films), against a bar of 10% and 69% for predicting no change", "least_change_taken_as_resolved": "17%"}}}, "density_g_per_cm3": {"mean": 4.204, "standard_error": 0.036, "cells": 6}, "youngs_modulus_gpa": {"mean": 126.095, "standard_error": 4.231, "cells": 6}, "refractive_index": {"mean": 1.834, "standard_error": 0.007, "cells": 4}, "static_dielectric_constant": {"mean": 12.989, "standard_error": 0.633, "cells": 4}, "tauc_gap_ev": {"mean": 5.664, "standard_error": 0.046, "cells": 4}, "mean_coordination": {"mean": 5.354, "standard_error": 0.045, "cells": 6}, "mean_bond_length_angstrom": {"mean": 2.086, "standard_error": 0.004, "cells": 6}, "formation_energy_ev_per_atom": {"mean": -3.533, "standard_error": 0.009, "cells": 6}, "reuss_lower_bound_on_youngs_modulus_gpa": 117.146, "neighbours": {"Al": {"O": {"number": 4.323, "median_distance_angstrom": 1.784}}, "O": {"Al": {"number": 1.525, "median_distance_angstrom": 1.784}, "Y": {"number": 2.044, "median_distance_angstrom": 2.311}}, "Y": {"O": {"number": 6.513, "median_distance_angstrom": 2.311}}}, "spectrum": {"note": "Near and below the gap it includes the defect states that so fast a quench leaves.", "photon_energy_ev": [4.7, 5.2, 5.7, 6.2, 6.7, 7.2, 7.7, 8.2, 8.7], "epsilon_2": [0.0, 0.007, 0.05, 0.194, 0.524, 1.145, 1.961, 2.728, 3.331]}, "notes_on_the_results": {"remarks": ["HSE06's highest filled and lowest empty levels at Γ, which may be a defect's, lie 5.04, 5.41, 5.53, 5.05 eV apart in the cells. It puts the six levels on each side of the gap 1.12 eV further apart, on average, than r²SCAN does.", "Tauc's line is fitted to the cells' mean r²SCAN spectrum of independent electrons, raised by that much, where α is 30,000 to 200,000 cm⁻¹. α first reaches 10,000 cm⁻¹ at 5.80 eV and 100,000 cm⁻¹ at 6.85 eV.", "The cells' own indices are 1.816, 1.847, 1.844, 1.830, and those cells' mean density is 4.231 g/cm³."]}, "run_times": ["melt and quench on the learned potential PET-MAD-S 1.6 (with VASP's single points, to correct its pressure), 6 runs (100 atoms): 2,817 to 8,930 s each on 4 vCPUs (AMD EPYC, Intel Xeon).", "r²SCAN+rVV10 relaxation in VASP, 6 runs (100 atoms): 352 to 1,334 s each on 16 vCPUs (AMD EPYC, Intel Xeon).", "r²SCAN response to a field in VASP, 4 runs (100 atoms): 1,122 to 1,888 s each on 16 vCPUs (AMD EPYC, Intel Xeon).", "r²SCAN+rVV10 force constants in VASP, 4 runs (100 atoms): 449 to 742 s each on 16 vCPUs (AMD EPYC).", "r²SCAN+rVV10 elastic constants in VASP, 6 runs (100 atoms): 726 to 1,577 s each on 16 vCPUs (AMD EPYC, Intel Xeon).", "HSE06 levels in VASP, 4 runs (100 atoms): 194 to 300 s each on 16 vCPUs (AMD EPYC, Intel Xeon).", "r²SCAN optical spectrum in VASP, 4 runs (100 atoms): 427 to 1,645 s each on 16 vCPUs (AMD EPYC, Intel Xeon)."]}